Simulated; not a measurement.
{"formula": "Sc4CoNi2Zn", "space_group": "R-3m", "property": "magnetic ordering temperature, exchange couplings and magnons", "method": {"name": "r²SCAN linear response, with a classical Monte Carlo", "program": "The DFT code and UppASD 6.0.2"}, "notes": ["The spins are turned slightly, with all the electrons free to relax, and the energy is mapped on E = −Σ J e·e over pairs of unit vectors, so a positive J favours parallel spins.", "The Curie–Weiss temperature is much rougher than an ordering temperature, and can have the wrong sign where couplings compete.", "A coupling's neighbours are the number of such pairs that an atom of its first site has, on average.", "An element's sites are numbered as they come in the structure.", "The remaining notes are on the crystal's structure and ground state.", "r²SCAN puts the magnetic metals Cr, Fe and Co too low in energy beside many of their compounds, so one that has been made can seem unstable, most of all where that element is among its competing phases.", "r²SCAN can give a metal moments that are too large, or that the real one lacks, and can choose the wrong order."], "caution": "Some of these results are doubtful; see the notes after them.", "values": {"neel_temperature_K": 271, "mean_field_temperature_K": 312, "curie_weiss_temperature_K": 84, "model_keeps_the_order": true, "magnon_bandwidth_meV": 214, "fastest_magnon_speed_km_per_s": 62, "mean_spins_with_what_they_induce_μB": {"Co": 1.02}, "chief_couplings": [{"pair": "Co–Co", "distance_Å": 4.52, "neighbours": 6, "spins": "parallel", "J_meV": 7.27}, {"pair": "Co–Co", "distance_Å": 7.83, "neighbours": 6, "spins": "parallel", "J_meV": -0.51}, {"pair": "Co–Co", "distance_Å": 7.85, "neighbours": 6, "spins": "opposed", "J_meV": -0.78}, {"pair": "Co–Co", "distance_Å": 9.04, "neighbours": 6, "spins": "parallel", "J_meV": 1.98}, {"pair": "Co–Co", "distance_Å": 9.06, "neighbours": 6, "spins": "opposed", "J_meV": 0.84}, {"pair": "Co–Co", "distance_Å": 10.12, "neighbours": 12, "spins": "opposed", "J_meV": -1.73}, {"pair": "Co–Co", "distance_Å": 12.79, "neighbours": 6, "spins": "opposed", "J_meV": -0.64}]}, "structure": {"cell": {"a": 4.519, "c": 22.206}, "sites": [["Sc", "6c", 0, 0, 0.121], ["Sc", "6c", 0, 0, 0.3718], ["Co", "3a", 0, 0, 0], ["Ni", "6c", 0, 0, 0.2503], ["Zn", "3b", 0, 0, 0.5]], "relaxed_in": "r²SCAN", "starting_structure": "a calculated one from the Alexandria database"}, "ground_state": {"method": "r²SCAN", "program": "dft", "energy_above_hull_meV_per_atom": 25, "magnetic_order": "antiferromagnetic"}, "notes_on_the_results": {"notes": ["In this calculation it is a metal. The moments on Sc1 (0.11 μB), Sc2 (0.22 μB) and Ni (0.40 μB) count as induced, and not as spins. Induced moments are by Hirshfeld's partitioning.", "All of one atom's couplings add up to: Co +80.7 meV. In such a sum each counts as positive where it favours this order. The model fades them out between 12 and 24 Å, and each sum is of the faded ones, though the chief couplings are given whole. In the model, parallel spins lie 29 meV per spin above this order, with the structure held.", "In the model this order is stable against every small turn, so no spiral, canting or other order lies lower.", "Moments this small change their size as they turn, which the model leaves out, so the temperatures may be wrong by a factor of two or more.", "The magnons are from linear spin-wave theory without anisotropy. The higher magnons would be broadened by the electrons' spin flips. The model holds these small moments at a fixed size, so its magnons may be far off.", "The response is on a k-mesh of 432 points, with a smearing of 0.1 eV.", "A metal's distant couplings converge slowly. In our test on 142 metals of up to 16 atoms, by the force theorem, a k-mesh 1.5 times as fine, with the couplings faded out by 36 Å, changed the mean-field temperature by a median 1%. It changed those stiffnesses and magnon speeds that we would give as values by a median 3%, and one in ten by over 14%, and it reversed the order's stability against small turns in 9 of the metals."]}, "run_times": {"this_property": ["r²SCAN single point (16 atoms, 100 k-points, spin-polarised, light settings): 20 s on 4 vCPUs (AMD EPYC).", "r²SCAN single point with exchange couplings (16 atoms, 432 k-points, spin-polarised): 17 min on 16 vCPUs (Intel Xeon).", "UppASD, classical Heisenberg Monte Carlo temperature scan with the model's ground state and spin waves (2 spins and 476 couplings per cell, supercells of some thousands of spins): 4.1 min on 2 vCPUs (Intel Xeon).", "Together these used 4.7 vCPU-hours."]}}